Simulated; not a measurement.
{"formula": "C27H26O5S", "space_group": "P1", "property": "relaxed structure and formation energy", "method": {"name": "r²SCAN+rVV10", "program": "dft", "known_error": "On molecular and organic crystals with hydrogen in our tests, none with a Hubbard U, it put 14 formation energies 0.1 eV per atom below their measured enthalpies, and made volumes 5% too small, on average. Its competing phases and elements may have used any of our builds. Put on one zero, their energies agreed within 0.13 meV per atom in nine of ten, but about one magnetic run in fifty ended in another state."}, "notes": ["The hull is built from a list of measured and predicted phases of these elements, in the same method. Most of those were relaxed by a learned potential and then loosely by DFT, which in a few left the potential's cell as it was.", "The formation energy leaves out zero-point energy, which matters with so much hydrogen.", "The cohesive energy is relative to free atoms, and not to free molecules.", "An organic compound can lie far above the hull and still keep, since its bonds change only over high barriers.", "The groups are judged by their atoms' distances, and leave out bonds to metals.", "A label such as C1 counts that element's sites, in the structure's order.", "The formation energy is relative to graphite, H₂ molecules, O₂ molecules and orthorhombic S₈.", "Our list of phases has no other structure of this formula, so none was compared.", "In a crystal of molecules, the gap in r²SCAN+rVV10 was typically 35 to 45% narrower than by G₀W₀ in our tests."], "structure": {"cell": {"a": 4.585, "b": 11.165, "c": 11.859, "alpha": 115.06, "beta": 97.26, "gamma": 94.35}, "sites": [["C", "1a", 0, 0, 0], ["C", "1a", 0.0027, 0.6053, 0.6748], ["C", "1a", 0.0086, 0.8338, 0.6791], ["C", "1a", 0.0381, 0.3871, 0.6451], ["C", "1a", 0.1151, 0.238, 0.2205], ["C", "1a", 0.1742, 0.7438, 0.7243], ["C", "1a", 0.2003, 0.1053, 0.0091], ["C", "1a", 0.2236, 0.6633, 0.1106], ["C", "1a", 0.2445, 0.3027, 0.6757], ["C", "1a", 0.2572, 0.224, 0.1193], ["C", "1a", 0.3158, 0.1871, 0.5829], ["C", "1a", 0.3395, 0.5655, 0.139], ["C", "1a", 0.3671, 0.3435, 0.8022], ["C", "1a", 0.3572, 0.7959, 0.1814], ["C", "1a", 0.512, 0.1139, 0.6169], ["C", "1a", 0.5607, 0.2696, 0.8357], ["C", "1a", 0.5832, 0.5979, 0.2342], ["C", "1a", 0.5992, 0.8296, 0.2776], ["C", "1a", 0.635, 0.1546, 0.7429], ["C", "1a", 0.713, 0.7307, 0.3049], ["C", "1a", 0.7397, 0.4105, 0.4823], ["C", "1a", 0.8065, 0.7654, 0.5494], ["C", "1a", 0.8578, 0.014, 0.1007], ["C", "1a", 0.8877, 0.5538, 0.5341], ["C", "1a", 0.9162, 0.1327, 0.2115], ["C", "1a", 0.9404, 0.871, 0.8821], ["C", "1a", 0.9676, 0.6272, 0.005], ["H", "1a", 0.0441, 0.6388, 0.926], ["H", "1a", 0.073, 0.5595, 0.4852], ["H", "1a", 0.161, 0.3305, 0.3068], ["H", "1a", 0.1671, 0.9142, 0.6819], ["H", "1a", 0.2198, 0.1551, 0.4846], ["H", "1a", 0.2356, 0.4622, 0.0855], ["H", "1a", 0.3138, 0.0933, 0.9309], ["H", "1a", 0.2682, 0.8737, 0.1615], ["H", "1a", 0.3125, 0.4343, 0.8739], ["H", "1a", 0.3952, 0.7364, 0.6996], ["H", "1a", 0.418, 0.3047, 0.1273], ["H", "1a", 0.5695, 0.0249, 0.5439], ["H", "1a", 0.5391, 0.4067, 0.523], ["H", "1a", 0.6564, 0.3018, 0.9344], ["H", "1a", 0.621, 0.8212, 0.55], ["H", "1a", 0.6738, 0.5211, 0.2551], ["H", "1a", 0.6799, 0.3642, 0.3795], ["H", "1a", 0.7011, 0.9329, 0.3325], ["H", "1a", 0.7002, 0.9316, 0.0917], ["H", "1a", 0.7867, 0.0973, 0.7693], ["H", "1a", 0.7748, 0.7999, 0.8901], ["H", "1a", 0.8064, 0.1436, 0.2904], ["H", "1a", 0.8089, 0.6062, 0.7214], ["H", "1a", 0.7976, 0.692, 0.0349], ["H", "1a", 0.8393, 0.3913, 0.6896], ["H", "1a", 0.8642, 0.5242, 0.9707], ["O", "1a", 0.1939, 0.5195, 0.6959], ["O", "1a", 0.2087, 0.8174, 0.8582], ["O", "1a", 0.6751, 0.6344, 0.5184], ["O", "1a", 0.8273, 0.8897, 0.7732], ["O", "1a", 0.9469, 0.3353, 0.5134], ["S", "1a", 0.0159, 0.7754, 0.4303]], "relaxed_in": "r²SCAN+rVV10", "before_relaxation": {"source": "a measured one from the Crystallography Open Database", "space_group": "P1", "cell": {"a": 4.66, "b": 11.284, "c": 12.032, "alpha": 115.31, "beta": 97.6, "gamma": 94.25}, "sites": [["C", "1a", 0, 0, 0], ["C", "1a", 0.0008, 0.6064, 0.6793], ["C", "1a", 0.0107, 0.8318, 0.682], ["C", "1a", 0.0357, 0.3892, 0.6499], ["C", "1a", 0.1146, 0.2344, 0.2196], ["C", "1a", 0.1712, 0.7427, 0.7277], ["C", "1a", 0.1957, 0.1047, 0.0105], ["C", "1a", 0.2351, 0.6682, 0.1204], ["C", "1a", 0.2404, 0.3057, 0.6804], ["C", "1a", 0.2514, 0.2216, 0.1198], ["C", "1a", 0.2986, 0.1881, 0.5884], ["C", "1a", 0.3437, 0.5694, 0.146], ["C", "1a", 0.3704, 0.3477, 0.8039], ["C", "1a", 0.3722, 0.7981, 0.193], ["C", "1a", 0.489, 0.1144, 0.6224], ["C", "1a", 0.5582, 0.2727, 0.8367], ["C", "1a", 0.5846, 0.5983, 0.2398], ["C", "1a", 0.6099, 0.8285, 0.2876], ["C", "1a", 0.6178, 0.1561, 0.7451], ["C", "1a", 0.7165, 0.7286, 0.3121], ["C", "1a", 0.7401, 0.4118, 0.4884], ["C", "1a", 0.8108, 0.763, 0.5531], ["C", "1a", 0.8618, 0.0127, 0.0989], ["C", "1a", 0.8876, 0.5537, 0.5402], ["C", "1a", 0.9218, 0.1306, 0.2092], ["C", "1a", 0.9396, 0.8714, 0.8828], ["C", "1a", 0.9799, 0.6356, 0.0164], ["H", "1a", 0.0479, 0.6484, 0.9481], ["H", "1a", 0.0528, 0.5582, 0.4962], ["H", "1a", 0.1546, 0.3146, 0.2947], ["H", "1a", 0.1556, 0.903, 0.6841], ["H", "1a", 0.2097, 0.1582, 0.5035], ["H", "1a", 0.2516, 0.4802, 0.0985], ["H", "1a", 0.291, 0.096, 0.9429], ["H", "1a", 0.301, 0.8673, 0.1773], ["H", "1a", 0.3314, 0.4282, 0.8666], ["H", "1a", 0.3676, 0.7358, 0.7024], ["H", "1a", 0.3838, 0.2937, 0.1268], ["H", "1a", 0.5303, 0.0344, 0.5598], ["H", "1a", 0.5638, 0.4085, 0.5254], ["H", "1a", 0.6451, 0.3015, 0.9217], ["H", "1a", 0.6497, 0.8173, 0.5551], ["H", "1a", 0.6587, 0.529, 0.2543], ["H", "1a", 0.6792, 0.3741, 0.3966], ["H", "1a", 0.7005, 0.9178, 0.3358], ["H", "1a", 0.7266, 0.9413, 0.0915], ["H", "1a", 0.747, 0.1051, 0.767], ["H", "1a", 0.7952, 0.8073, 0.8916], ["H", "1a", 0.8288, 0.139, 0.2773], ["H", "1a", 0.8325, 0.6109, 0.7239], ["H", "1a", 0.8341, 0.694, 0.0478], ["H", "1a", 0.8605, 0.3903, 0.6899], ["H", "1a", 0.8915, 0.5431, 0.9855], ["O", "1a", 0.19, 0.5207, 0.7004], ["O", "1a", 0.2056, 0.8178, 0.8611], ["O", "1a", 0.6773, 0.6338, 0.5238], ["O", "1a", 0.8319, 0.8894, 0.7747], ["O", "1a", 0.9455, 0.3369, 0.5193], ["S", "1a", 0.0172, 0.7681, 0.4353]]}}, "values": {"formation_energy_eV_per_atom": -0.151, "energy_above_hull_meV_per_atom": 208, "cohesive_energy_eV_per_atom": 5.0, "band_gap_eV": 3.78, "gap_is_direct": false, "least_direct_gap_eV": 3.85, "density_g_per_cm3": 1.42, "volume_Å3_per_atom": 9.15, "magnetic_order": "none", "covalent_groups_of_non_metals_per_formula_unit": {"C27H26O5S": 1}, "dimensions_of_bonding": 0, "is_polar": true, "nearest_neighbours_Å": {"C–H": 1.08, "C–C": 1.39, "C–O": 1.41, "C–S": 1.77}, "neighbours": {"C1, C8 and C9": "3 C at 1.39 to 1.50 Å", "C2, C3, C6 and C24": "1 H at 1.09 to 1.10 Å, 1 O at 1.42 to 1.43 Å and 2 C at 1.51 to 1.53 Å", "C4 and C26": "1 H at 1.10 Å, 2 O at 1.41 to 1.43 Å and 1 C at 1.50 Å", "C5, C7, C10, C11, C12, C13, C14, C15, C16, C17, C18, C19, C23 and C25": "1 H at 1.08 to 1.09 Å and 2 C at 1.39 to 1.40 Å (C–C–C 120 to 121°)", "C20": "2 C at 1.39 and 1.40 Å (119° apart) and 1 S at 1.77 Å", "C21": "2 H at 1.09 and 1.10 Å (109° apart), 1 O at 1.43 Å and 1 C at 1.51 Å (O–C–C 108°)", "C22": "1 H at 1.09 Å, 1 O at 1.41 Å, 1 C at 1.53 Å (O–C–C 114°) and 1 S at 1.84 Å", "C27": "3 H at 1.09 Å and 1 C at 1.50 Å", "H1, H2, H3, H4, H5, H6, H7, H8, H9, H10, H11, H12, H13, H14, H15, H16, H17, H18, H19, H20, H21, H22, H23, H24, H25 and H26": "1 C at 1.08 to 1.10 Å", "O1, O2, O3, O4 and O5": "2 C at 1.41 to 1.43 Å (106 to 112° apart)", "S": "2 C at 1.77 and 1.84 Å (98° apart)"}, "lowest_mixture_of_other_formulas": [{"formula": "C", "share_of_atoms": 0.39}, {"formula": "CH4", "space_group": "I-43m", "share_of_atoms": 0.339, "formation_energy_eV_per_atom": -0.258, "structure_is_from": "the Materials Project"}, {"formula": "H2O", "space_group": "R-3", "share_of_atoms": 0.254, "formation_energy_eV_per_atom": -1.067, "structure_is_from": "the Materials Project"}, {"formula": "S", "share_of_atoms": 0.017}], "energy_above_that_mixture_meV_per_atom": 208}, "measured": ["Measured at 100 K: a = 4.660 Å, b = 11.284 Å, c = 12.032 Å, α = 115.31°, β = 97.60° and γ = 94.25° (Nature Communications, 2015; COD 1548294). The relaxed volume is 3.8% smaller. In the measured cell, the relaxed fractional coordinates put every atom but H within 0.11 Å of its measured place, and every H within 0.25 Å. A measured place of H is often rough, above all where it was found with X-rays, which hardly see H and put it too near the atom that it is bonded to."], "notes_on_the_results": {"notes": ["DFT reaches this structure both by itself and after a learned potential has taken the relaxation's first steps. No distortion of lower symmetry was looked for, except any that an order of spins or orbitals brings, so the crystal may be unstable against one.", "The strongest bonds, judged by their lengths, form separate C₂₇H₂₆O₅S groups, and the shortest contact between those is H–H at 2.21 Å. Between atoms other than H it is C–O at 3.16 Å.", "No moments survive from a start with parallel spins.", "The band gap is indirect, from the zone-boundary point k = (0.5, −0.5, 0) to the zone-boundary point k = (0, 0.5, −0.5). The least direct gap lies at the zone-boundary point k = (0.5, 0, 0). Here k is in the reciprocal axes of the conventional cell."]}, "run_times": {"relaxation_and_ground_state": ["The learned potential PET-MAD, first guess at the structure, which DFT may not use (59 atoms): 48 s on 4 vCPUs (Intel Xeon).", "r²SCAN+rVV10 single point, 2 runs (59 atoms, 20 k-points, spin-polarised): 24 to 25 s each on 16 vCPUs (AMD EPYC).", "r²SCAN+rVV10 relaxation, 3 runs (59 atoms): from 29 s (16 k-points, 10 steps) to 36 s (20 k-points, 11 steps) on 16 vCPUs (AMD EPYC), summing to 94 s.", "r²SCAN+rVV10 single point with band energies, 2 runs (59 atoms, 20 k-points): 22 s (bands at 37 k-points) and 32 s (bands at 70 k-points) on 16 vCPUs (AMD EPYC).", "Together these used 56 vCPU-minutes."]}}